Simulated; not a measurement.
{"material": "amorphous Si₂₇Se₇₃", "family": "selector and phase-change alloys", "design": {"base": "Se", "second": "Si", "second_percent": 27, "third": null, "third_percent": 0, "fourth": null, "fourth_percent": 0}, "nominal_atomic_percent": {"Se": 73.0, "Si": 27.0}, "method": "One cell of this glass, which learned potentials quenched from the melt and DFT then relaxed. One cell's values scatter about the glass's. The melts were cooled under a load, which was chosen to bring six trial glasses near their measured densities. So fast a quench leaves more disorder than a real glass has, and the composition may really crystallise or unmix. VASP then calculated the cells in r²SCAN+rVV10 at one k-point, without spin. A cell counts as relaxed if no force is over 0.15 eV/Å. A learned potential proposes how the ions follow a strain or a field, and directions in which it slides are pinned. That can leave one cell's modulus a fifth too high. The moduli are Voigt's averages, an upper bound. Neighbours are counted within 0.4 Å of the sum of their covalent radii but not across four-membered rings, and their means are over the atoms. The mean bond length averages each kind of bond's median. The formation energy is from the elements' crystals and molecules, whose runs had their own cutoff and k-meshes, with no correction. The electrons' responses are plain r²SCAN's. The spectrum is of independent electrons on a finer mesh, with the empty bands raised by HSE06's shift. Tauc's line is fitted where α is 100,000 to 400,000 per cm. The index is at 1550 nm, from that spectrum alone. The index leaves out the defects' absorption, below the Tauc gap or under 0.25 eV in r²SCAN. A nearly gapless cell's index can be a fifth from the others'.", "check_against_measurements": {"summary": "Against measurements on chalcogenide films and glasses, this method's mean error, and its root-mean-square error in a change, were: density 3% low and 4% (32 cases, and 1 with no value); Young's modulus 14% low and 20% (32 cases); index 7% high and 11% (18 cases); dielectric constant κ 4% high and 24% (8 cases, and 2 with no value); Tauc gap 22% low and 29% (27 cases). Over amorphous materials of all sorts, they were 1% high and 2% for 50 bond lengths, and 1% high and 13% for 53 coordination numbers. Between like materials the Tauc gap did no better than predicting no change. There were too few cases to judge dielectric constant κ. No formation energy or thermal conductivity was compared.", "properties": {"density": {"bar": "met", "least_change_taken_as_resolved": "10%"}, "Young's modulus": {"bar": "missed, with an error in a change of 20%, against a bar of 13% and 44% for predicting no change", "least_change_taken_as_resolved": "22%"}, "refractive index": {"bar": "missed, with an error in a change of 11%, against a bar of 3.5% and 22% for predicting no change", "least_change_taken_as_resolved": "13%"}, "mean bond length": {"bar": "missed, with an error in a change of 2.7% among films, against a bar of 2% and 22% for predicting no change", "least_change_taken_as_resolved": "4%"}, "mean coordination number": {"bar": "missed, with an error in a change of 13% (15% among films), against a bar of 10% and 69% for predicting no change", "least_change_taken_as_resolved": "17%"}}, "failed": {"Tauc gap, between like materials": "an error in a change of 29%, against a bar of 9% and 24% for predicting no change"}}, "atoms_in_the_cell": {"Se": 73, "Si": 27}, "density_g_per_cm3": 3.42, "youngs_modulus_gpa": 10.213, "mean_coordination": 2.56, "mean_bond_length_angstrom": 2.303, "formation_energy_ev_per_atom": -0.307, "static_dielectric_constant": 6.818, "refractive_index": 2.173, "tauc_gap_ev": 1.757, "bulk_modulus_gpa": 8.388, "shear_modulus_gpa": 3.937, "electronic_dielectric_constant": 4.71, "hse06_gap_between_levels_at_gamma_ev": 1.371, "failures": [], "structure_from_the_learned_potential": {"cubic_cell_side_angstrom": 14.639, "positions_angstrom": {"Se": [[6.567, 8.389, 0.621], [14.254, 7.162, 12.419], [8.768, 10.966, 11.069], [9.321, 7.729, 9.886], [11.314, 13.08, 1.969], [12.267, 6.201, 4.606], [3.764, 3.247, 2.675], [0.714, 8.848, 9.19], [8.728, 6.599, 2.865], [3.987, 7.043, 9.351], [4.431, 7.437, 3.446], [13.697, 3.314, 7.271], [14.026, 10.407, 13.939], [4.56, 10.821, 2.204], [4.172, 4.154, 4.829], [5.066, 2.675, 9.142], [4.412, 4.264, 14.306], [13.413, 12.942, 4.801], [14.519, 13.364, 11.459], [11.636, 1.448, 14.156], [10.784, 3.171, 10.926], [6.731, 9.635, 8.126], [1.342, 2.728, 7.543], [1.252, 7.591, 4.737], [10.73, 12.761, 6.686], [9.796, 4.74, 14.175], [13.386, 0.223, 8.323], [9.599, 1.758, 2.668], [5.707, 11.586, 13.279], [11.746, 9.711, 3.132], [14.446, 13.793, 0.091], [13.654, 12.733, 9.349], [4.042, 0.548, 14.388], [9.888, 8.224, 6.29], [13.238, 9.562, 6.301], [6.199, 8.242, 11.645], [5.007, 0.288, 6.297], [2.211, 12.236, 6.086], [11.599, 2.93, 2.82], [7.399, 9.738, 4.245], [1.863, 6.224, 1.024], [10.007, 14.341, 9.898], [8.924, 10.714, 0.719], [3.797, 10.792, 10.125], [10.794, 8.519, 13.32], [1.483, 1.275, 5.53], [3.423, 9.272, 6.766], [11.102, 12.672, 12.826], [1.841, 14.425, 3.142], [8.238, 2.99, 13.951], [0.31, 4.125, 3.784], [6.366, 13.854, 9.704], [2.284, 2.338, 11.765], [3.283, 9.097, 13.567], [5.546, 0.861, 12.558], [1.031, 2.555, 0.552], [6.826, 6.365, 6.11], [13.31, 1.268, 2.891], [12.492, 6.31, 9.111], [5.063, 4.68, 12.04], [7.237, 4.759, 2.839], [0.755, 10.642, 3.15], [13.143, 3.098, 11.132], [8.187, 2.12, 7.916], [8.292, 14.182, 14.621], [10.196, 5.177, 11.896], [1.413, 6.097, 6.617], [2.737, 14.338, 8.915], [12.379, 9.828, 10.487], [1.106, 5.168, 9.862], [10.337, 1.876, 6.885], [8.373, 13.067, 6.783], [14.283, 6.964, 1.504]], "Si": [[12.594, 0.074, 1.066], [2.924, 2.493, 13.944], [5.886, 9.018, 2.699], [4.83, 0.454, 8.547], [7.628, 9.214, 10.17], [0.996, 12.689, 4.193], [8.201, 7.681, 4.849], [4.515, 2.574, 11.357], [8.196, 14.539, 8.543], [9.937, 12.553, 0.234], [5.703, 5.736, 4.223], [2.782, 14.343, 6.608], [13.312, 12.467, 13.211], [10.291, 9.286, 11.24], [4.711, 9.968, 12.019], [4.594, 9.161, 8.708], [1.742, 4.161, 2.02], [13.43, 10.722, 4.323], [12.899, 8.999, 12.557], [11.779, 8.407, 5.008], [13.657, 4.363, 9.311], [14.34, 6.325, 3.688], [9.517, 1.407, 0.365], [11.162, 14.631, 7.956], [2.288, 7.7, 7.96], [5.015, 10.007, 0.139], [14.415, 7.022, 10.148]]}}, "structure_relaxed_by_dft": {"cubic_cell_side_angstrom": 14.686, "positions_angstrom": {"Se": [[6.493, 8.588, 0.591], [13.529, 7.106, 12.683], [8.488, 11.213, 10.976], [8.959, 7.874, 9.955], [11.726, 12.863, 1.575], [12.386, 6.189, 4.614], [3.862, 3.466, 2.764], [0.415, 8.773, 9.714], [9.276, 6.053, 3.359], [3.692, 7.125, 9.582], [4.457, 8.001, 3.719], [13.379, 3.326, 7.326], [13.947, 10.56, 13.873], [5.013, 11.261, 2.338], [4.177, 4.56, 4.833], [5.903, 2.689, 9.325], [4.709, 4.355, 14.401], [13.722, 12.846, 5.338], [0.349, 13.202, 11.193], [11.681, 1.482, 14.257], [10.369, 3.229, 10.956], [6.249, 9.73, 8.217], [0.841, 2.412, 7.938], [1.386, 7.357, 4.909], [11.055, 11.853, 7.784], [9.541, 4.579, 14.365], [13.192, 0.136, 8.509], [9.659, 1.287, 2.772], [5.709, 11.876, 13.316], [12.08, 9.781, 3.372], [0.007, 14.048, 14.441], [14.17, 12.725, 9.051], [4.178, 0.599, 14.263], [10.098, 8.238, 6.407], [13.544, 9.356, 6.518], [5.912, 8.485, 11.788], [4.905, 1.141, 6.136], [2.834, 12.602, 6.054], [11.586, 2.592, 2.975], [7.935, 9.655, 3.982], [2.036, 6.357, 1.081], [9.463, 14.589, 9.685], [9.426, 10.586, 14.681], [3.425, 10.962, 10.361], [10.433, 8.872, 13.365], [1.147, 1.265, 5.62], [2.755, 9.45, 7.13], [11.459, 13.004, 12.37], [1.683, 14.58, 3.239], [8.15, 2.687, 14.2], [0.188, 4.092, 3.514], [6.023, 13.491, 8.865], [2.723, 2.7, 11.648], [3.167, 9.602, 13.937], [5.733, 0.734, 12.444], [1.331, 2.615, 0.436], [6.946, 6.558, 6.117], [13.438, 1.043, 2.908], [12.147, 6.343, 9.199], [5.724, 4.635, 12.239], [7.088, 5.647, 2.479], [1.066, 10.699, 3.487], [12.714, 3.102, 11.152], [8.16, 0.76, 6.337], [8.578, 13.9, 14.505], [9.687, 5.14, 12.073], [1.115, 6.056, 6.904], [2.832, 0.34, 8.867], [12.13, 9.914, 10.458], [0.667, 5.129, 10.091], [10.561, 0.611, 6.236], [8.773, 11.87, 7.13], [14.587, 7.298, 1.636]], "Si": [[12.85, 0.067, 0.93], [3.231, 2.639, 13.871], [6.071, 9.245, 2.735], [5.012, 0.796, 8.377], [7.265, 9.4, 10.215], [1.181, 12.794, 4.457], [8.535, 7.622, 4.861], [4.993, 2.64, 11.405], [8.083, 13.891, 8.011], [10.472, 12.631, 14.402], [5.703, 6.168, 4.249], [2.87, 0.118, 6.554], [13.639, 12.663, 12.93], [9.979, 9.544, 11.082], [4.5, 10.271, 12.217], [4.131, 9.279, 8.942], [1.842, 4.258, 1.969], [13.782, 10.687, 4.651], [12.714, 9.214, 12.568], [12.019, 8.375, 5.166], [13.297, 4.36, 9.331], [14.478, 6.326, 3.693], [9.603, 1.202, 0.473], [11.07, 14.121, 8.131], [1.887, 7.684, 8.284], [5.1, 10.376, 0.253], [13.996, 6.939, 10.41]]}}, "run_times": ["melt and quench on a learned NEP in LAMMPS, and an anneal on PET-MAD-S 1.6, 6 runs (100 atoms): 816 to 868 s each on 4 vCPUs (AMD EPYC).", "r²SCAN+rVV10 relaxation in VASP, 6 runs (100 atoms): 466 to 1,747 s each on 16 vCPUs (AMD EPYC).", "r²SCAN response to a field in VASP, 4 runs (100 atoms): 1,886 to 2,504 s each on 16 vCPUs (AMD EPYC).", "r²SCAN+rVV10 force constants in VASP, 4 runs (100 atoms): 440 to 682 s each on 16 vCPUs (AMD EPYC, Intel Xeon).", "r²SCAN+rVV10 elastic constants in VASP, 6 runs (100 atoms): 993 to 2,201 s each on 16 vCPUs (AMD EPYC, Intel Xeon).", "HSE06 levels in VASP, 4 runs (100 atoms): 145 to 238 s each on 16 vCPUs (AMD EPYC, Intel Xeon).", "r²SCAN optical spectrum in VASP, 4 runs (100 atoms): 355 to 751 s each on 16 vCPUs (AMD EPYC, Intel Xeon)."]}